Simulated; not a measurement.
{"series": "The residual resistivity of VSi2 (C40) with defects, about 3 for each 100 of all the crystal's sites", "what_changes": "the defect", "about": "These values are gathered from the members' own records, and the series may have further members that aren't given here. A pair of members is compared in the methods that have both. The methods disagree on it if two put it in opposite orders, each by more than any stated margin, and it's otherwise too close to tell if one is within that margin. Signs are counted likewise. A percentage is null where the mean size is within the margin. Agreement between methods doesn't show that they're right.", "quantities": [{"quantity": "the residual resistivity, in µΩ·cm", "methods_and_checks": [{"for": ["O between the sites"], "about": "The Kubo–Greenwood formula on plane-wave DFT in VASP, with our own extrapolation from an added scattering rate η to none, in three random supercells of about 200 sites, with their atoms at rest after relaxations by a learned potential and then PBEsol. That potential alone chose the place between the sites. The cells' scatter leaves a value unsure by several per cent or more, in all the methods alike, so close members' order is unsure. We didn't calculate whether a crystal would hold so much disorder. We compared about 680 of our results with about 3 defects for each 100 sites, in PBEsol, with the dilute limit by another method and program, which they needn't match exactly. In hosts with ample carriers, about 530 defects with no spin gave a median of 0.99 times that limit, with four fifths between 0.78 and 1.22 times, and all between 0.3 and 2.5. Another 70 weak scatterers, whose limit is under 5 µΩ·cm, gave 0.8 to 2.3 times, and 34 that were run with spin 0.2 to 1.9. In semimetals and other hosts with few carriers, 46 gave 0.1 to 3.3 times. That leaves out the cases that we call unresolved and ten whose guests lay in another place, and no larger amount was compared. The functionals share these errors, so their spread is no bound on them. This method narrowly passed its lab check on crystals. r²SCAN (or PBEsol, for three with moments) was off by a factor of 1.32 on average, where our limit for passing is 1.35, against the measured residual resistivities of 21 crystals with 2 to 26% of vacancies or solutes. It gave 0.6 to 1.3 times the measured value, but 3.5 times for one nitride whose perfect crystal is unstable. It put in the right order all ten pairs that differ only in amount, and whose measured values differ by over 20%. None had interstitials or exchanged atoms, and none was of NiAl, TiN, Ru, Mo, Rh or Ir."}, {"for": ["Si on sites of V", "V on sites of Si", "vacancies on sites of Si", "vacancies on sites of V"], "about": "The Kubo–Greenwood formula on plane-wave DFT in VASP, with our own extrapolation from an added scattering rate η to none, in three random supercells of about 200 sites, with their atoms at rest after relaxations by a learned potential and then PBEsol. The cells' scatter leaves a value unsure by several per cent or more, in all the methods alike, so close members' order is unsure. We didn't calculate whether a crystal would hold so much disorder. We compared about 680 of our results with about 3 defects for each 100 sites, in PBEsol, with the dilute limit by another method and program, which they needn't match exactly. In hosts with ample carriers, about 530 defects with no spin gave a median of 0.99 times that limit, with four fifths between 0.78 and 1.22 times, and all between 0.3 and 2.5. Another 70 weak scatterers, whose limit is under 5 µΩ·cm, gave 0.8 to 2.3 times, and 34 that were run with spin 0.2 to 1.9. In semimetals and other hosts with few carriers, 46 gave 0.1 to 3.3 times. That leaves out the cases that we call unresolved and ten whose guests lay in another place, and no larger amount was compared. The functionals share these errors, so their spread is no bound on them. This method narrowly passed its lab check on crystals. r²SCAN (or PBEsol, for three with moments) was off by a factor of 1.32 on average, where our limit for passing is 1.35, against the measured residual resistivities of 21 crystals with 2 to 26% of vacancies or solutes. It gave 0.6 to 1.3 times the measured value, but 3.5 times for one nitride whose perfect crystal is unstable. It put in the right order all ten pairs that differ only in amount, and whose measured values differ by over 20%. None had interstitials or exchanged atoms, and none was of NiAl, TiN, Ru, Mo, Rh or Ir."}], "members": [{"member": "O between the sites", "note": "Its moments began parallel, and its electrons' spins never flip. Unaligned moments or spin–orbit coupling could raise the value. r²SCAN tends to overestimate metals' moments. The perfect crystal should give zero, but gives 19 µΩ·cm in PBEsol, 17 µΩ·cm in r²SCAN and 19 µΩ·cm in LDA, as the fit can take low transitions between a crystal's own bands for scattering. This value may be too high by about as much. The perfect crystal has few or slow carriers, which so few k-points sample poorly, so with few or weak defects the value may be off severalfold. "}, {"member": "Si on sites of V", "note": "The perfect crystal should give zero, but gives 17 µΩ·cm in r²SCAN, 19 µΩ·cm in PBEsol and 19 µΩ·cm in LDA, as the fit can take low transitions between a crystal's own bands for scattering. This value may be too high by about as much. The perfect crystal has few or slow carriers, which so few k-points sample poorly, so with few or weak defects the value may be off severalfold.", "r²SCAN": 158.0, "PBEsol": 150.0, "LDA": 152.0}, {"member": "V on sites of Si", "note": "The perfect crystal should give zero, but gives 17 µΩ·cm in r²SCAN, 19 µΩ·cm in PBEsol and 19 µΩ·cm in LDA, as the fit can take low transitions between a crystal's own bands for scattering. This value may be too high by about as much. The perfect crystal has few or slow carriers, which so few k-points sample poorly, so with few or weak defects the value may be off severalfold.", "r²SCAN": 119.0, "PBEsol": 123.0, "LDA": 124.0}, {"member": "vacancies on sites of Si", "note": "Its moments began parallel, and its electrons' spins never flip. Unaligned moments or spin–orbit coupling could raise the value. r²SCAN tends to overestimate metals' moments. The perfect crystal should give zero, but gives 19 µΩ·cm in PBEsol, 17 µΩ·cm in r²SCAN and 19 µΩ·cm in LDA, as the fit can take low transitions between a crystal's own bands for scattering. This value may be too high by about as much. The perfect crystal has few or slow carriers, which so few k-points sample poorly, so with few or weak defects the value may be off severalfold. ", "PBEsol": 126.0, "r²SCAN": 129.0, "LDA": 127.0}, {"member": "vacancies on sites of V", "note": "The perfect crystal should give zero, but gives 19 µΩ·cm in PBEsol and 19 µΩ·cm in LDA, as the fit can take low transitions between a crystal's own bands for scattering. This value may be too high by about as much. The perfect crystal has few or slow carriers, which so few k-points sample poorly, so with few or weak defects the value may be off severalfold.", "r²SCAN": 198.0, "PBEsol": 195.0, "LDA": 196.0}]}]}